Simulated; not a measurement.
{"formula": "Cs2AlF6", "space_group": "Fm-3m", "property": "a calculation that gave no result", "of": {"calculation": "a fit to the energies of spin orders", "settings": {"transition": "Curie"}}, "method": {"name": "a fit to the energies of spin orders, for the crystal as relaxed in r²SCAN", "program": "The DFT code for the ground state"}, "notes": ["The remaining notes are on the crystal's structure and ground state.", "By the formula's charges, its anions' p bands have holes, which r²SCAN tends to spread too far. A real crystal would probably trap those, on single anions or between two, and so have a wider gap.", "r²SCAN can choose the wrong magnetic order, or give one to a crystal that really has none."], "caution": "The crystal's structure or ground state is in some doubt; see the notes after the results.", "structure": {"cell": {"a": 8.967}, "sites": [["Cs", "8c", 0.25, 0.25, 0.25], ["Al", "4a", 0, 0, 0], ["F", "24e", 0.2004, 0, 0]], "relaxed_in": "r²SCAN", "starting_structure": "a calculated one from the Alexandria database"}, "ground_state": {"method": "r²SCAN", "program": "dft", "energy_above_hull_meV_per_atom": 47, "magnetic_order": "ferromagnetic", "kind_of_order_is_decided_in_this_method": false}, "notes_on_the_results": {"notes": ["The calculation in r²SCAN gave no ordering temperature. The couplings were to be fitted to the energies of collinear orders. 13 runs were made, in cells of up to 18 atoms, of which 8 are left out, for moments that changed their sizes or directions. The k-meshes have 64 to 125 points. The order's distortion, which is averaged out of the structure, is left out of these runs too. It lowers the calculated order, so the model can understate that order's stability and its ordering temperature. That leaves too few to fix the couplings, so there are no values. Spins that turn over or change size with their order don't follow a Heisenberg model.", "The remaining notes are on the crystal's structure and ground state.", "The magnetic order is undecided, since the lowest states are too close to rank with confidence.", "A distortion to a lower symmetry strains the crystal by up to 0.9% and shifts atoms by up to 0.01 Å, which is averaged out in the structure that is given."]}, "run_times": {"this_calculation": ["r²SCAN single point, 12 runs (spin-polarised): from 8 s (9 atoms, 5×5×5 k-mesh) to 39 s (18 atoms, 64 k-points) on 4 vCPUs (Intel Xeon), summing to 4.7 min.", "r²SCAN single point, 4 runs (18 atoms, 64 k-points, spin-polarised): 12 to 30 s each on 16 vCPUs (Intel Xeon), summing to 89 s.", "Together these used 43 vCPU-minutes."]}}